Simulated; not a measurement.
{"formula": "CePdF6", "space_group": "P-31c", "property": "electric field gradients and quadrupole couplings", "method": {"name": "r²SCAN", "program": "dft", "known_error": "In our tests on 74 crystals, none a known magnet or with a U, 83 quadrupole couplings lay typically 10% from the measured ones, but small ones can be far off, and in four salts with nearly degenerate d orbitals Fe's Mössbauer splittings were mostly 1.6 to 3 times too large."}, "notes": ["The gradients are for atoms at rest. Vzz is the tensor's principal value of largest size.", "Spin–orbit coupling is left out, which can move the gradients at and beside Ce. In our tests it moved some heavy elements' by next to nothing, and Bi's in Bi₂Se₃ by over half.", "The gradients are those of the magnetic state, whose order, uneven filling of the orbitals or slight distortion can give a site a gradient or an asymmetry that the structure's symmetry forbids. Where it makes a site's atoms differ, the largest is given.", "The remaining notes are on the crystal's structure and ground state.", "r²SCAN can choose the wrong magnetic order, or give one to a crystal that really has none."], "caution": "The crystal's structure or ground state is in some doubt; see the notes after the results.", "structure": {"cell": {"a": 5.286, "c": 10.519}, "sites": [["Ce", "2b", 0, 0, 0], ["Pd", "2c", "1/3", "2/3", 0.25], ["F", "12i", 0.0206, 0.3403, 0.1239]], "relaxed_in": "r²SCAN", "starting_structure": "a calculated one from the Alexandria database"}, "values": {"sites": {"Ce": {"Vzz_1e21_V_per_m2": null}, "Pd": {"Vzz_1e21_V_per_m2": null}, "F": {"Vzz_1e21_V_per_m2": 8.41, "asymmetry": 0.17, "Vzz_axis": "towards a neighbouring Pd"}}}, "ground_state": {"method": "r²SCAN", "program": "dft", "energy_above_hull_meV_per_atom": 53, "magnetic_order": "antiferromagnetic", "kind_of_order_is_decided_in_this_method": false}, "notes_on_the_results": {"notes": ["In 10²¹ V/m², Vzz comes out as −7.02 (asymmetry 0.01) at Ce. That isn't given as a value, since the f shell may be partly filled, and this calculation can't be relied on for which of its orbitals are filled.", "In 10²¹ V/m², Vzz comes out as +0.22 (asymmetry 0.03) at Pd. That isn't given as a value, since it's what is left of large parts that cancel, on which our codes have disagreed.", "By Löwdin's projections, F's p orbital along the axis of Vzz holds 1.77 electrons, and the two across it 1.89 each on average. These counts move charge from anions to cations, so they compare only between sites with like neighbours, and to about 0.03 electron. In our tests an imbalance of under 0.2 electron followed the gradient poorly.", "The remaining notes are on the crystal's structure and ground state.", "The magnetic order is undecided, since the lowest states are too close to rank with confidence.", "The gap depends on the order: in r²SCAN and on the same k-points, another state, with a net moment of 2.0 μB per formula unit, has a gap that is 0.05 eV narrower.", "Without a U, the gap in r²SCAN of a compound with moments on an open d shell can be several times too narrow."]}, "run_times": {"this_property": ["r²SCAN single point with electric field gradients (32 atoms, 96 k-points, spin-polarised): 43 s on 16 vCPUs (AMD EPYC).", "r²SCAN single point (32 atoms, 96 k-points, spin-polarised): 2.4 min on 16 vCPUs (Intel Xeon).", "Together these used 50 vCPU-minutes."]}}